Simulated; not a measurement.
{"formula": "Nb2FePt", "space_group": "P4/mmm", "property": "magnetic ordering temperature, exchange couplings and magnons", "method": {"name": "r²SCAN linear response, with a classical Monte Carlo", "program": "The DFT code and UppASD 6.0.2"}, "notes": ["The spins are turned slightly, with all the electrons free to relax, and the energy is mapped on E = −Σ J e·e over pairs of unit vectors, so a positive J favours parallel spins.", "The model leaves out anisotropy, which can hold a collinear order against a small gain.", "The Curie–Weiss temperature is much rougher than an ordering temperature, and can have the wrong sign where couplings compete.", "A coupling's neighbours are the number of such pairs that an atom of its first site has, on average.", "The values leave out spin–orbit coupling.", "The remaining notes are on the crystal's structure and ground state.", "r²SCAN puts the magnetic metals Cr, Fe and Co too low in energy beside many of their compounds, so one that has been made can seem unstable, most of all where that element is among its competing phases.", "r²SCAN can give a metal moments that are too large, or that the real one lacks, and can choose the wrong order."], "caution": "Some of these results are doubtful; see the notes after them.", "values": {"curie_temperature_K": null, "mean_field_temperature_K": null, "curie_weiss_temperature_K": 259, "model_keeps_the_order": false, "magnon_bandwidth_meV": null, "mean_spins_with_what_they_induce_μB": {"Fe": 1.42}, "chief_couplings": [{"pair": "Fe–Fe", "distance_Å": 2.88, "neighbours": 4, "J_meV": -4.2}, {"pair": "Fe–Fe", "distance_Å": 4.08, "neighbours": 4, "J_meV": -5.2}, {"pair": "Fe–Fe", "distance_Å": 5.76, "neighbours": 4, "J_meV": 18.3}, {"pair": "Fe–Fe", "distance_Å": 6.44, "neighbours": 8, "J_meV": 1.3}, {"pair": "Fe–Fe", "distance_Å": 7.44, "neighbours": 2, "J_meV": 0.9}, {"pair": "Fe–Fe", "distance_Å": 7.98, "neighbours": 8, "J_meV": 0.7}, {"pair": "Fe–Fe", "distance_Å": 8.48, "neighbours": 8, "J_meV": 1.1}]}, "structure": {"cell": {"a": 2.882, "c": 7.438}, "sites": [["Nb", "2g", 0, 0, 0.2265], ["Fe", "1c", 0.5, 0.5, 0], ["Pt", "1d", 0.5, 0.5, 0.5]], "relaxed_in": "r²SCAN", "starting_structure": "a calculated one from the Alexandria database"}, "ground_state": {"method": "r²SCAN", "program": "dft", "energy_above_hull_meV_per_atom": 146, "magnetic_order": "ferromagnetic", "kind_of_order_is_decided_in_this_method": false}, "notes_on_the_results": {"notes": ["In this calculation it is a metal. The moment on Nb (0.17 μB) counts as induced, and not as a spin. Induced moments are by Hirshfeld's partitioning.", "All of one atom's couplings add up to: Fe +67.1 meV. The model fades them out between 12 and 24 Å, and each sum is of the faded ones, though the chief couplings are given whole.", "Cooled in UppASD, the model ends in a spiral or canted state, 20 meV per spin below this order. That gain is 37.6% of the cooled state's energy. In that state the Fe–Fe pairs at 2.88 Å that are parallel in this order have a mean cosine of 0.00, and the Fe–Fe pairs at 4.08 Å that are parallel in this order have a mean cosine of −1.00.", "In a classical Monte Carlo (UppASD) the cooled state orders at 300 K, against 416 K in mean field. Since that state isn't the collinear order that was calculated, neither of its temperatures is given as a value. Couplings from small turns may not hold so far from the calculated order, so they suggest only that turning some spins would lower it.", "The response is on a k-mesh of 2,023 points, with a smearing of 0.1 eV.", "A metal's distant couplings converge slowly. In our test on 142 metals of up to 16 atoms, by the force theorem, a k-mesh 1.5 times as fine, with the couplings faded out by 36 Å, changed the mean-field temperature by a median 1%. It changed those stiffnesses and magnon speeds that we would give as values by a median 3%, and one in ten by over 14%, and it reversed the order's stability against small turns in 9 of the metals.", "The remaining notes are on the crystal's structure and ground state.", "The magnetic order is undecided, since the lowest states are too close to rank with confidence."]}, "run_times": {"this_property": ["r²SCAN single point (4 atoms, 256 k-points, spin-polarised, light settings): 7 s on 4 vCPUs (Intel Xeon).", "r²SCAN single point with exchange couplings (4 atoms, 2,023 k-points, spin-polarised): 7.8 min on 4 vCPUs (Intel Xeon).", "UppASD, classical Heisenberg Monte Carlo temperature scan with the model's ground state (1 spin and 469 couplings per cell, supercells of some thousands of spins): 12 min on 2 vCPUs (AMD EPYC).", "Together these used 56 vCPU-minutes."]}}